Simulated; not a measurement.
{"formula": "KMgF3", "space_group": "Pm-3m", "property": "relaxed structure and ground state", "method": {"name": "rev-vdW-DF2", "program": "VASP 6.6.1", "in_general": "The crystal is relaxed with density functional theory in VASP, a plane-wave PAW code, using rev-vdW-DF2, a nonlocal van der Waals functional, with spin. DFT starts from a learned potential's guess (PET-MAD or PET-OMat) where that lies near the starting structure, and from the starting structure too where the guess goes far. A few collinear magnetic orders are tried wherever a moment survives, and the relaxation keeps the starting symmetry unless such an order lowers it. All this is at 0 K, for perfectly ordered crystals, without zero-point energy, spin–orbit coupling or a Hubbard U. VASP gives the energies, forces and stresses, and our own optimiser moves the atoms and the cell, with the stress corrected for the finite cutoff."}, "structure": {"cell": {"a": 4.011}, "sites": [["K", "1a", 0, 0, 0], ["Mg", "1b", 0.5, 0.5, 0.5], ["F", "3c", 0, 0.5, 0.5]], "relaxed_in": "rev-vdW-DF2", "starting_structure": "a measured one from the Crystallography Open Database", "before_relaxation": {"space_group": "Pm-3m", "cell": {"a": 3.99}, "sites": [["K", "1a", 0, 0, 0], ["Mg", "1b", 0.5, 0.5, 0.5], ["F", "3c", 0, 0.5, 0.5]]}}, "values": {"volume_Å3_per_atom": 12.9, "density_g_per_cm3": 3.1, "formation_energy_eV_per_atom": -3.442, "band_gap_eV": 7.16, "least_direct_gap_eV": 7.48, "magnetic_order": "none"}, "measured": ["Measured at an unlisted temperature: a = 3.990 Å (Chakhmouradian et al., Physics and Chemistry of Minerals, 2001; COD 9006966). The relaxed volume is 1.6% larger."], "notes_on_the_results": {"notes": ["Relaxed KMgF₃: space group Pm-3m, 5 atoms in the primitive cell, 12.90 Å³ per atom, 3.10 g/cm³", "Neighbours: K has 12 F at 2.84 Å [KF₁₂ cuboctahedron]. Mg has 6 F at 2.01 Å [MgF₆ octahedron]. F has 2 Mg at 2.01 Å (180° apart) and 4 K at 2.84 Å. The shortest K–Mg distance is 3.47 Å.", "Formation energy: −3.442 eV per atom, from bcc K (space group Im-3m), hcp Mg (space group P6_3/mmc) and F₂ molecules.", "Magnetism: no moments survive from a start with parallel spins.", "Band gap (rev-vdW-DF2): 7.16 eV, indirect, from R to Γ. The least direct gap is 7.48 eV, at Γ."]}, "run_times": {"this_calculation": ["VASP, rev-vdW-DF2 single point, 2 runs (5 atoms): 16 s (5×5×5 k-mesh, spin-polarised, light settings) and 28 s (500 k-points) on 16 vCPUs.", "The learned potential PET-OMat, finite-difference Hessian to precondition DFT's relaxation (5 atoms): 8 s on 4 vCPUs (Intel Xeon).", "VASP, rev-vdW-DF2 relaxation (5 atoms, 5×5×5 k-mesh, 3 steps): 22 s on 16 vCPUs (Intel Xeon).", "VASP, rev-vdW-DF2 single point with band energies (5 atoms, 128 k-points, bands at 49 k-points): 21 s on 16 vCPUs (Intel Xeon).", "Together these used 24 vCPU-minutes."]}}